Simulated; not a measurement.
{"material": "amorphous In₅₄Sn₃₇Ga₉ oxide", "family": "amorphous oxide semiconductors", "design": {"base": "In", "second": "Sn", "second_percent": 37, "third": "Ga", "third_percent": 9, "fourth": null, "fourth_percent": 0}, "nominal_atomic_percent": {"Ga": 3.35, "In": 20.11, "O": 62.76, "Sn": 13.78}, "method": "One cell of this glass, which learned potentials quenched from the melt and DFT then relaxed. One cell's values scatter about the glass's. Springs kept the hot anions from pairing. So fast a quench leaves more disorder than a real glass has, and the composition may really crystallise or unmix. VASP then calculated the cells in r²SCAN+rVV10 at one k-point, without spin. A cell counts as relaxed if no force is over 0.15 eV/Å. A learned potential proposes how the ions follow a strain or a field, and directions in which it slides are pinned. That can leave one cell's modulus a fifth too high. The moduli are Voigt's averages, an upper bound. Neighbours are counted within 1.32 times the cation's usual distance to its three nearest anions, and their means are over the cations. The mean bond length averages each kind of bond's median. The formation energy is from the elements' crystals and molecules, whose runs had their own cutoff and k-meshes, with no correction. The electrons' responses are plain r²SCAN's. ε∞ is from our DFT code, by perturbation theory on a 3×3×3 mesh, with the cells as VASP had relaxed them. The ions' part of κ is VASP's, with Born charges from a finite field at one k-point. The spectrum is VASP's, of independent electrons on a 3×3×3 mesh, with the empty bands raised by HSE06's shift. Tauc's line is fitted where α is 30,000 to 200,000 per cm, and no gap is given where it ends well below the cells' lowest transitions. The index is at 633 nm, from our DFT code's ε∞, with that spectrum's dispersion.", "check_against_measurements": {"summary": "Against measurements on dense films and bulk glasses of oxides and oxynitrides, this method's mean error, and its root-mean-square error in a change, were: density 1% low and 5% (45 cases); Young's modulus 18% low and 21% (29 cases); index 1% high and 3% (34 cases); dielectric constant κ 3% low and 37% (76 cases); Tauc gap 13% low and 23% (31 cases, and 1 with no value). Over amorphous materials of all sorts, they were 1% high and 2% for 50 bond lengths, and 1% high and 13% for 53 coordination numbers. No formation energy or thermal conductivity was compared. Those cases had ε∞ from VASP's finite field at one k-point, so the index and κ with our DFT code's ε∞ haven't been compared with measurements.", "properties": {"density": {"bar": "met", "least_change_taken_as_resolved": "12%"}, "Young's modulus": {"bar": "missed, with an error in a change of 21% (23% among films), against a bar of 11% and 64% for predicting no change", "least_change_taken_as_resolved": "26%"}, "refractive index": {"bar": "missed, with an error in a change of 4.1% among films, against a bar of 3.5% and 19% for predicting no change", "least_change_taken_as_resolved": "7%"}, "dielectric constant κ": {"bar": "missed, with an error in a change of 37% (45% among films), against a bar of 15% and 90% for predicting no change", "least_change_taken_as_resolved": "57%"}, "mean bond length": {"bar": "missed, with an error in a change of 2.7% among films, against a bar of 2% and 22% for predicting no change", "least_change_taken_as_resolved": "4%"}, "mean coordination number": {"bar": "missed, with an error in a change of 13% (15% among films), against a bar of 10% and 69% for predicting no change", "least_change_taken_as_resolved": "17%"}}}, "atoms_in_the_cell": {"Ga": 4, "In": 20, "O": 64, "Sn": 14}, "density_g_per_cm3": 6.694, "youngs_modulus_gpa": 110.093, "mean_coordination": 5.816, "mean_bond_length_angstrom": 2.115, "formation_energy_ev_per_atom": -1.796, "static_dielectric_constant": 17.186, "refractive_index": 2.155, "bulk_modulus_gpa": 111.225, "shear_modulus_gpa": 41.232, "electronic_dielectric_constant": 4.385, "hse06_gap_between_levels_at_gamma_ev": 2.247, "failures": [], "structure_from_the_learned_potential": {"cubic_cell_side_angstrom": 10.924, "positions_angstrom": {"Ga": [[7.897, 10.189, 2.796], [0.052, 9.856, 8.966], [10.318, 5.187, 7.763], [1.732, 3.576, 8.127]], "In": [[2.829, 10.85, 1.794], [7.924, 9.31, 8.133], [1.182, 5.361, 0.286], [6.143, 5.378, 0.756], [6.403, 1.763, 1.652], [3.8, 2.906, 0.081], [2.902, 1.367, 6.626], [0.101, 8.389, 2.052], [9.097, 0.602, 0.284], [10.438, 5.779, 3.961], [0.896, 2.064, 0.122], [5.401, 3.587, 6.809], [4.659, 6.437, 8.917], [2.812, 5.32, 5.793], [10.202, 9.008, 5.599], [7.72, 4.172, 9.084], [9.048, 3.431, 5.48], [9.784, 1.421, 7.879], [1.916, 7.734, 8.043], [7.009, 0.374, 5.489]], "O": [[1.807, 9.208, 2.758], [7.216, 4.399, 5.859], [10.22, 7.765, 3.85], [3.98, 8.724, 8.49], [7.301, 10.771, 1.041], [8.123, 0.545, 9.287], [9.832, 10.202, 1.942], [10.236, 6.954, 0.919], [4.086, 1.02, 8.438], [4.67, 4.712, 5.157], [9.844, 10.25, 7.53], [5.87, 3.09, 3.31], [2.646, 6.743, 9.91], [10.783, 0.417, 10.012], [5.188, 1.643, 5.796], [0.593, 10.585, 4.855], [8.615, 1.543, 6.098], [5.315, 7.32, 10.813], [10.666, 2.578, 4.291], [6.737, 6.747, 4.772], [5.345, 10.273, 10.196], [9.727, 5.387, 5.904], [4.602, 4.765, 10.496], [6.699, 2.623, 8.125], [3.56, 10.778, 3.742], [4.652, 8.807, 1.886], [1.988, 6.675, 1.692], [3.326, 10.265, 6.271], [6.248, 7.786, 7.631], [1.231, 8.165, 6.011], [9.441, 3.497, 7.928], [8.016, 8.559, 10.131], [8.462, 4.575, 3.511], [0.991, 1.328, 2.24], [7.288, 3.587, 1.052], [1.891, 3.581, 9.926], [5.558, 6.109, 2.59], [1.005, 1.968, 7.53], [3.302, 3.483, 7.161], [8.708, 6.085, 8.224], [1.197, 5.2, 7.399], [6.447, 0.492, 3.421], [4.237, 1.611, 1.9], [6.103, 9.373, 5.096], [8.836, 10.418, 4.382], [5.691, 2.071, 10.615], [3.916, 7.994, 4.812], [10.78, 8.049, 9.081], [1.458, 4.986, 4.295], [9.82, 2.671, 0.132], [1.734, 9.927, 8.383], [2.599, 9.404, 0.182], [2.206, 3.607, 1.429], [3.53, 6.666, 7.156], [8.602, 8.136, 6.537], [2.687, 1.013, 10.791], [2.745, 2.386, 4.561], [7.195, 8.518, 2.338], [6.143, 5.25, 8.017], [10.639, 5.363, 9.707], [6.347, 10.522, 7.435], [7.9, 5.601, 10.626], [8.848, 1.643, 2.408], [10.828, 4.496, 2.194]], "Sn": [[6.097, 0.947, 9.025], [6.36, 9.006, 0.464], [4.526, 1.633, 3.906], [1.436, 3.241, 3.261], [9.358, 6.92, 10.086], [10.378, 0.68, 3.523], [9.098, 3.575, 1.83], [3.366, 7.648, 0.723], [3.338, 10.396, 9.492], [4.858, 8.937, 6.656], [2.341, 9.398, 4.712], [5.591, 8.04, 3.607], [6.337, 4.878, 4.033], [7.461, 6.441, 6.64]]}}, "structure_relaxed_by_dft": {"cubic_cell_side_angstrom": 10.928, "positions_angstrom": {"Ga": [[7.905, 10.18, 2.797], [0.052, 9.863, 8.959], [10.32, 5.183, 7.764], [1.727, 3.57, 8.134]], "In": [[2.834, 10.86, 1.796], [7.937, 9.312, 8.14], [1.203, 5.353, 0.28], [6.138, 5.391, 0.761], [6.406, 1.765, 1.655], [3.799, 2.901, 0.082], [2.904, 1.366, 6.625], [0.111, 8.407, 2.043], [9.091, 0.601, 0.277], [10.438, 5.796, 3.951], [0.888, 2.052, 0.119], [5.408, 3.588, 6.819], [4.652, 6.426, 8.922], [2.809, 5.304, 5.798], [10.208, 9.023, 5.6], [7.714, 4.16, 9.103], [9.053, 3.442, 5.47], [9.781, 1.422, 7.87], [1.913, 7.725, 8.04], [7.013, 0.386, 5.488]], "O": [[1.814, 9.222, 2.762], [7.224, 4.407, 5.869], [10.231, 7.788, 3.846], [3.987, 8.718, 8.49], [7.298, 10.776, 1.042], [8.125, 0.53, 9.283], [9.835, 10.22, 1.935], [10.226, 6.968, 0.933], [4.089, 1.011, 8.435], [4.672, 4.711, 5.163], [9.851, 10.262, 7.516], [5.881, 3.093, 3.322], [2.636, 6.738, 9.924], [10.782, 0.42, 10.013], [5.194, 1.646, 5.804], [0.603, 10.601, 4.852], [8.618, 1.552, 6.086], [5.318, 7.323, 10.817], [10.679, 2.575, 4.303], [6.739, 6.754, 4.78], [5.35, 10.266, 10.19], [9.743, 5.389, 5.899], [4.597, 4.763, 10.506], [6.705, 2.611, 8.127], [3.565, 10.793, 3.748], [4.654, 8.827, 1.887], [1.982, 6.683, 1.7], [3.342, 10.275, 6.273], [6.254, 7.784, 7.63], [1.233, 8.18, 6.016], [9.438, 3.491, 7.941], [8.015, 8.558, 10.143], [8.452, 4.592, 3.501], [0.99, 1.331, 2.24], [7.277, 3.592, 1.044], [1.891, 3.571, 9.938], [5.542, 6.117, 2.6], [0.995, 1.959, 7.526], [3.306, 3.472, 7.169], [8.707, 6.081, 8.235], [1.201, 5.202, 7.402], [6.449, 0.494, 3.422], [4.24, 1.619, 1.898], [6.119, 9.382, 5.09], [8.848, 10.428, 4.39], [5.692, 2.063, 10.617], [3.922, 8.003, 4.818], [10.77, 8.053, 9.092], [1.448, 4.985, 4.305], [9.811, 2.669, 0.125], [1.741, 9.918, 8.388], [2.601, 9.403, 0.183], [2.225, 3.621, 1.442], [3.527, 6.647, 7.164], [8.62, 8.13, 6.543], [2.687, 1.007, 10.792], [2.75, 2.398, 4.56], [7.199, 8.502, 2.334], [6.145, 5.242, 8.038], [10.647, 5.362, 9.719], [6.355, 10.521, 7.431], [7.904, 5.605, 10.641], [8.853, 1.671, 2.418], [10.832, 4.497, 2.187]], "Sn": [[6.097, 0.941, 9.024], [6.363, 9.008, 0.462], [4.532, 1.637, 3.908], [1.435, 3.245, 3.261], [9.361, 6.916, 10.098], [10.383, 0.687, 3.526], [9.091, 3.595, 1.814], [3.366, 7.65, 0.727], [3.343, 10.394, 9.494], [4.877, 8.956, 6.662], [2.346, 9.408, 4.716], [5.595, 8.046, 3.612], [6.337, 4.886, 4.04], [7.47, 6.444, 6.648]]}}, "run_times": ["r²SCAN response to a field in our DFT code, 4 runs (102 atoms): 34 to 37 s each on one H100."]}